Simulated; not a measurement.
{"formula": "Cu8SeS5", "space_group": "F-43m", "property": "plasma frequency and Fermi velocity", "method": {"name": "r²SCAN", "program": "The DFT code and BoltzTraP2 26.3.1", "known_error": "In our tests on 28 metals, its plasma frequencies missed the measured ones by 13% in the median and were mostly too high, most of all in the magnets Fe and FeSn, at 1.7 and 2.6 times the measured."}, "notes": ["BoltzTraP2 interpolated the bands from 104 irreducible k-points. The sums over the Fermi surface are at 300 K, without spin–orbit coupling. The plasma frequency is Drude's, unscreened. All electrons are taken to have one mean free path λ, which isn't calculated. Correlations that make electrons heavier are left out."], "values": {"plasma_frequency_eV": 2.22, "rms_fermi_velocity_1e5_m_per_s": 3.54, "resistivity_times_mean_free_path_1e-16_ohm_m2": 36.8}, "structure": {"cell": {"a": 9.759}, "sites": [["Cu", "16e", 0.3826, 0.3826, 0.3826], ["Cu", "16e", 0.8604, 0.8604, 0.8604], ["Se", "4a", 0, 0, 0], ["S", "4c", 0.25, 0.25, 0.25], ["S", "16e", 0.6231, 0.6231, 0.6231]], "relaxed_in": "r²SCAN", "starting_structure": "a calculated one from the Alexandria database"}, "ground_state": {"method": "r²SCAN", "program": "dft", "energy_above_hull_meV_per_atom": 65, "magnetic_order": "none"}, "notes_on_the_results": {"notes": ["On their own k-mesh, these sums have 0.25 states per eV and atom at the Fermi level."]}, "run_times": {"this_property": ["r²SCAN single point with band energies, 2 runs (14 atoms, 6×6×6 k-mesh): 18 s (bands at 20 k-points) and 25 s (bands at 45 k-points) on 4 vCPUs (AMD EPYC).", "r²SCAN single point with band energies, 3 runs (14 atoms, 6×6×6 k-mesh): from 15 s (bands at 104 k-points) to 38 s (bands at 320 k-points) on 16 vCPUs (AMD EPYC), summing to 88 s.", "BoltzTraP2, band interpolation and Boltzmann transport, 3 runs (14 atoms): from 3 s (6 bands, 20 irreducible k-points) to 4 s (7 bands, 45 irreducible k-points) on 4 vCPUs (AMD EPYC), summing to 10 s.", "Together these used 27 vCPU-minutes."]}}